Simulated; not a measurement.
{"formula": "Cs3TeO4F", "space_group": "P-43m", "property": "band gap", "method": {"name": "HSE06, without phonons or spin–orbit coupling, but for the values that name the coupling", "program": "dft", "known_error": "In our tests on crystals other than halides to which it gave 4 to 6 eV, HSE06 missed 14 measured band gaps by 0.4 eV on average, nearly always too narrow, and 28 edges of absorption by as much, either way."}, "notes": ["The change that spin–orbit coupling makes to the gap is from HSE06 made self-consistent with it."], "values": {"band_gap_eV": 5.09, "gap_type": "direct", "valence_top_at": "Γ", "conduction_bottom_at": "Γ", "least_direct_gap_eV": 5.09, "band_gap_with_spin_orbit_eV": 5.06, "least_direct_gap_with_spin_orbit_eV": 5.06}, "structure": {"cell": {"a": 6.117}, "sites": [["Cs", "3c", 0, 0.5, 0.5], ["Te", "1a", 0, 0, 0], ["O", "4e", 0.1719, 0.1719, 0.1719], ["F", "1b", 0.5, 0.5, 0.5]], "relaxed_in": "r²SCAN+rVV10", "starting_structure": "a calculated one, made by putting other elements into a structure from the Materials Project or the Crystallography Open Database and relaxing it with the learned potential PET-OMat"}, "ground_state": {"method": "r²SCAN+rVV10", "program": "dft", "energy_above_hull_meV_per_atom": 23, "band_gap_eV": 3.78, "band_gap_with_spin_orbit_eV": 3.75, "magnetic_order": "none"}, "run_times": {"this_property": ["HSE06 single point with band energies, 2 runs (9 atoms, 3×3×3 k-mesh): 7 s (bands at 3 k-points) and 8 s (bands at 1 k-point) on 16 vCPUs (AMD EPYC).", "HSE06+SOC single point with band energies (9 atoms, 3×3×3 k-mesh, bands at 1 k-point): 74 s on 16 vCPUs (Intel Xeon).", "Together these used 24 vCPU-minutes."]}}